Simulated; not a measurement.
{"formula": "Ba6SrZr(BO3)6", "space_group": "R-3", "property": "point defect", "of": {"defect": "Sr vacancy"}, "method": {"name": "HSE06 supercell at one k-point, with the atoms held where r²SCAN left them after a search in PBEsol, and corrected for its size", "program": "VASP 6.6.1, with our DFT code for the band gap and the permittivities, and pydefect 0.10.1 for the correction", "known_error": "This sort of defect wasn't checked systematically, but donors' levels deeper than 0.1 eV were 0.3 eV from measured ones on average, and anion vacancies' 0.5 eV; it binds localised holes less deeply than our study in r²SCAN, by up to 2 eV in the widest gaps."}, "notes": ["Charges from +4 to −2 were calculated, in a supercell of 64 atoms whose images lie 9.9 Å apart. There, at one mean-value k-point, away from Γ, VASP relaxed 33 defect structures with PBEsol, and then, with r²SCAN, the best at each charge that the defect held. A relaxation stops, often at its first step in the second functional, once it is predicted to gain under 4 meV more in the first or 8 meV in the second, and that gain is counted. One that runs out of steps may have up to 50 meV left. The size correction (after Kumagai and Oba) uses a static permittivity of 11.6 to 12.1 by axis.", "Only the nearest neighbours are listed, so longer bonds may be left out.", "The remaining notes are on the crystal's structure and ground state.", "The gap in r²SCAN is typically 20 to 30% too narrow, by our tests."], "caution": "Some of these results are doubtful; see the notes after them.", "values": {"host_band_gap_eV": 5.88, "stable_charges": null, "transition_levels": [{"charges": "+2/0", "above_valence_band_eV": null, "below_conduction_band_eV": null}, {"charges": "0/-2", "above_valence_band_eV": 1.1, "below_conduction_band_eV": 4.77}]}, "structure": {"cell": {"a": 12.982, "c": 9.627}, "sites": [["Ba", "18f", 0.0371, 0.4678, 0.3092], ["Sr", "3a", 0, 0, 0], ["Zr", "3b", 0, 0, 0.5], ["B", "18f", 0.0596, 0.1925, 0.2433], ["O", "18f", 0.0092, 0.2575, 0.1995], ["O", "18f", 0.0377, 0.8692, 0.1605], ["O", "18f", 0.0423, 0.1517, 0.3822]], "relaxed_in": "r²SCAN", "starting_structure": "a calculated one from the Materials Cloud three-dimensional crystals database, as copied in the data set Massive Atomic Diversity"}, "ground_state": {"method": "r²SCAN", "program": "our DFT code", "energy_above_hull_meV_per_atom": 0, "magnetic_order": "none"}, "notes_on_the_results": {"notes": ["VASP then ran HSE06 on four of the defect's structures and on the perfect cell, with the atoms held. Those are the states that were stable in r²SCAN or might become so, and the hybrid hasn't tested any other charge. The valence-band top is the perfect cell's highest level, moved by r²SCAN's step from its k-point to the true top, and the gap of 5.9 eV is HSE06's by our DFT code.", "As the Fermi level rises through the gap, the defect's charge seems to go from +2 to 0, then −2. (+2/0) isn't settled: at a charge of +1, its electron might trap itself in so polar a crystal, and no distortion that would trap it was calculated. Whatever that state's energy, the charges +2 and 0 cross 0.99 eV above the valence-band top and 4.89 eV below the conduction-band bottom. The charge of 0 may not be stable at all, since the state at a charge of +1 may lie lower. (0/−2) lies 1.10 eV above the valence-band top and 4.77 eV below the conduction-band bottom. It takes more than one electron at once, but there the charge −1 lies 0.06 eV higher, so near that a negative U isn't shown.", "Counting from the valence-band top, the study from r²SCAN's energies, in the same gap, has (+2/−1) unsettled at 0.74 eV; (−1/−2) at 1.76 eV. That study's energy at a charge of −1 isn't plain r²SCAN's, whose self-interaction tends to spread a carrier. The trapped hole's energy is taken from its orbital, as calculated in the same structure without that carrier.", "At a charge of −2, its 6 nearest O (at first 2.52 Å away) move about 0.25 Å outwards. At a charge of 0, one O atom nearby moves 2.3 Å, and then has 1 B at 1.47 Å and 1 O at 1.47 Å. At a charge of +2, one O atom nearby moves 1.9 Å away from the site, and then has 2 B at 1.42 Å, while 3 other O atoms move 1.2 to 1.9 Å, and 3 atoms have between them formed 2 O–O bonds of 1.45 Å.", "At a charge of +2, HSE06 leaves a force of 1.3 eV/Å, net of any in the perfect cell, on an atom, so that state might gain up to some tenths of an eV by relaxing. With self-interaction taken out, the study in r²SCAN traps a hole 1.76 eV from the valence-band top, at a charge of −1. Methods can differ by half an eV or more on such a carrier, even on one structure.", "At a charge of +2, +1 and 0 at least one starting structure didn't settle, or rearranged the whole cell, and is left out. At a charge of 0 or above, the vacancy's holes can bond the anions around it in many ways. So further starting structures brought those anions together, or moved one towards the empty site. The most promising new structures, if any, were also relaxed in r²SCAN, and count where it finds them clearly lower. A still lower one isn't ruled out.", "HSE06 often makes so wide a gap too narrow, by a few tenths of an eV or, in the widest, by over 2 eV, so levels may lie further from one edge or both than is given, and one just inside the true gap may be missed."]}, "run_times": {"this_property": ["Our DFT code, r²SCAN single point (32 atoms, 3×3×3 k-mesh): 8 s on 4 vCPUs (AMD EPYC).", "Our DFT code, HSE06 single point with band energies (32 atoms, 3×3×3 k-mesh, bands at 2 k-points): 2.4 min on 16 vCPUs (AMD EPYC).", "Our DFT code, r²SCAN single point with band energies (32 atoms, 54 k-points, bands at 4 k-points): 21 s on 4 vCPUs (Intel Xeon 6975P-C).", "Our DFT code, r²SCAN DFPT Γ-point phonons, permittivity and Born charges with their ground state (32 atoms, 3×3×3 k-mesh, further k-points of its own for the field's response): 65 s on 16 vCPUs (AMD EPYC).", "pydefect, finite-size charge corrections, 41 runs: 2 to 4 s each on 4 vCPUs, summing to 1.7 min.", "Its runs, timed or not, include those on the perfect crystal, and the semilocal search for the defect's structures."]}}